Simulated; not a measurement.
{"material": "amorphous Zr₀.₆La₀.₄O₁.₁N₀.₄₇ on GaN", "family": "amorphous insulators on GaN and silicon carbide", "design": {"channel": "GaN", "host": "Zr", "guest": "La", "share": 0.4, "nitrogen": 0.3}, "what": "one periodic stack of amorphous Zr₀.₆La₀.₄O₁.₁N₀.₄₇ and GaN(0001), with two interfaces", "formula": "Ga120La16Zr24H18N142O48", "method": "Quenched from the melt with the learned potential PET-MAD, and partly relaxed in r²SCAN with the channel's inner planes held. The barriers use this stack's line-up, HSE06 edges for the channel, and dielectric-dependent PBE0 edges for the vibrating glass. The channel is two mirrored halves, whose backs are capped with hydrogen and face each other across a gap.", "check_against_measurements": {"summary": "Barriers for holes were compared with 18 photoemission values from three groups, mostly of simple oxides on GaN. A change of insulator within one group's values was 0.63 eV off, against 1.03 eV for predicting no change, but among the metal oxides alone it was hardly better than predicting no change. Barriers for electrons failed the same check (1.6 eV off, no better than no change), and oxynitrides, the interface's own dipole and the other properties are unchecked.", "properties": {"barrier for holes": {"bar": "missed, with an error in a change of 0.63 eV, where 0.5 was allowed and predicting no change gives 1.03", "least_change_taken_as_resolved": "0.65 eV"}}, "failed": {"barrier for electrons": "an error in a change of 1.63 eV, against a bar of 0.50 and 1.60 for predicting no change"}}, "known_limit": "Against 12 measured cases on GaN and SiC, ten of this method's conduction edges were within about 0.8 eV, as often high as low. MgO's was about 3 eV too low, and that of an oxide of Al and Ti 1.5 eV too high. So a change in the barrier for electrons between insulators was no better than predicting none.", "caveats": ["By our own rule, a cell is partly crystallised if its cations' strongest Bragg peak is over half a perfect crystal's. Glassy ones have 0.15 to 0.4 of it, and some lie between.", "The hybrid's gaps of these glasses can miss those of real films by about 2 eV either way. Silica's is 9.9 eV against a measured 8.9 (Afanas'ev and Stesmans, 2000), and MgO's barriers on GaN are 2.3 eV for holes and 0.1 for electrons, against a measured 1.2 and 2.8 (Supardan and colleagues, 2019)."], "against_photoemission": "This very pair wasn't compared. In the check's ZrO₂ on GaN, the insulator's conduction edge over the channel's valence edge is 0.32 eV below one group's measured value, and the barrier for holes is 0.75 eV above one group's measured value. Nitrogen moves the valence edge, and this design may miss by another amount.", "quench_ps": 13.8, "partly_crystallised": false, "strongest_bragg_peak_of_the_cations": 0.277, "barriers_ev": {"electrons": 0.807, "holes": 0.048}, "r2scan_gap_at_one_k_point_ev": 1.951, "largest_force_left_ev_angstrom": 0.113, "structure_from_learned_potential": {"lattice_angstrom": [[9.567, 5.524, 0.0], [-9.567, 5.524, 0.0], [0.0, 0.0, 46.467]], "sites_fractional": [["Ga", 0.0005, 0.501, 0.6067], ["Ga", 0.1681, 0.835, 0.6026], ["Ga", 0.9997, 0.0038, 0.6063], ["Ga", 0.1667, 0.3345, 0.6053], ["Ga", 0.3419, 0.6775, 0.6058], ["Ga", 0.3343, 0.1677, 0.6051], ["Ga", 0.4964, 0.4969, 0.6036], ["Ga", 0.6666, 0.8327, 0.6034], ["Ga", 0.5142, 0.011, 0.603], ["Ga", 0.6685, 0.3407, 0.6018], ["Ga", 0.8347, 0.6702, 0.6055], ["Ga", 0.8116, 0.1598, 0.6017], ["N", 0.1683, 0.6655, 0.5915], ["N", 0.3389, 0.0023, 0.5909], ["N", 0.1669, 0.1685, 0.5912], ["N", 0.3309, 0.5039, 0.5916], ["N", 0.5041, 0.8388, 0.5894], ["N", 0.4975, 0.3335, 0.5895], ["N", 0.665, 0.6647, 0.5907], ["N", 0.8331, 0.0026, 0.5912], ["N", 0.6657, 0.1779, 0.5857], ["N", 0.8393, 0.5066, 0.5907], ["N", 0.9996, 0.8379, 0.5908], ["N", 0.9932, 0.3282, 0.5932], ["Ga", 0.167, 0.666, 0.5486], ["Ga", 0.3347, 0.0009, 0.5482], ["Ga", 0.1667, 0.1666, 0.5486], ["Ga", 0.3331, 0.5009, 0.5486], ["Ga", 0.5001, 0.8337, 0.5477], ["Ga", 0.4994, 0.3329, 0.5477], ["Ga", 0.6667, 0.666, 0.5482], ["Ga", 0.8338, 0.0, 0.5481], ["Ga", 0.6663, 0.1678, 0.5455], ["Ga", 0.8347, 0.5013, 0.5483], ["Ga", 0.9993, 0.8338, 0.5484], ["Ga", 0.9993, 0.3332, 0.5487], ["N", 0.0, 0.5, 0.5341], ["N", 0.1667, 0.8333, 0.5341], ["N", 0.0, 0.0, 0.5341], ["N", 0.1667, 0.3333, 0.5341], ["N", 0.3333, 0.6667, 0.5341], ["N", 0.3333, 0.1667, 0.5341], ["N", 0.5, 0.5, 0.5341], ["N", 0.6667, 0.8333, 0.5341], ["N", 0.5, 0.0, 0.5341], ["N", 0.6667, 0.3333, 0.5341], ["N", 0.8333, 0.6667, 0.5341], ["N", 0.8333, 0.1667, 0.5341], ["Ga", 0.0, 0.5, 0.492], ["Ga", 0.1667, 0.8333, 0.492], ["Ga", 0.0, 0.0, 0.492], ["Ga", 0.1667, 0.3333, 0.492], ["Ga", 0.3333, 0.6667, 0.492], ["Ga", 0.3333, 0.1667, 0.492], ["Ga", 0.5, 0.5, 0.492], ["Ga", 0.6667, 0.8333, 0.492], ["Ga", 0.5, 0.0, 0.492], ["Ga", 0.6667, 0.3333, 0.492], ["Ga", 0.8333, 0.6667, 0.492], ["Ga", 0.8333, 0.1667, 0.492], ["N", 0.1667, 0.6667, 0.4783], ["N", 0.3333, 1.0, 0.4783], ["N", 0.1667, 0.1667, 0.4783], ["N", 0.3333, 0.5, 0.4783], ["N", 0.5, 0.8333, 0.4783], ["N", 0.5, 0.3333, 0.4783], ["N", 0.6667, 0.6667, 0.4783], ["N", 0.8333, 1.0, 0.4783], ["N", 0.6667, 0.1667, 0.4783], ["N", 0.8333, 0.5, 0.4783], ["N", 0.0, 0.8333, 0.4783], ["N", 1.0, 0.3333, 0.4783], ["Ga", 0.1667, 0.6667, 0.4361], ["Ga", 0.3333, 1.0, 0.4361], ["Ga", 0.1667, 0.1667, 0.4361], ["Ga", 0.3333, 0.5, 0.4361], ["Ga", 0.5, 0.8333, 0.4361], ["Ga", 0.5, 0.3333, 0.4361], ["Ga", 0.6667, 0.6667, 0.4361], ["Ga", 0.8333, 1.0, 0.4361], ["Ga", 0.6667, 0.1667, 0.4361], ["Ga", 0.8333, 0.5, 0.4361], ["Ga", 0.0, 0.8333, 0.4361], ["Ga", 1.0, 0.3333, 0.4361], ["N", 0.0, 0.5, 0.4224], ["N", 0.1667, 0.8333, 0.4224], ["N", 0.0, 0.0, 0.4224], ["N", 0.1667, 0.3333, 0.4224], ["N", 0.3333, 0.6667, 0.4224], ["N", 0.3333, 0.1667, 0.4224], ["N", 0.5, 0.5, 0.4224], ["N", 0.6667, 0.8333, 0.4224], ["N", 0.5, 0.0, 0.4224], ["N", 0.6667, 0.3333, 0.4224], ["N", 0.8333, 0.6667, 0.4224], ["N", 0.8333, 0.1667, 0.4224], ["Ga", 0.0, 0.5, 0.3802], ["Ga", 0.1667, 0.8333, 0.3802], ["Ga", 0.0, 0.0, 0.3802], ["Ga", 0.1667, 0.3333, 0.3802], ["Ga", 0.3333, 0.6667, 0.3802], ["Ga", 0.3333, 0.1667, 0.3802], ["Ga", 0.5, 0.5, 0.3802], ["Ga", 0.6667, 0.8333, 0.3802], ["Ga", 0.5, 0.0, 0.3802], ["Ga", 0.6667, 0.3333, 0.3802], ["Ga", 0.8333, 0.6667, 0.3802], ["Ga", 0.8333, 0.1667, 0.3802], ["N", 0.1667, 0.6667, 0.3665], ["N", 0.3333, 1.0, 0.3665], ["N", 0.1667, 0.1667, 0.3665], ["N", 0.3333, 0.5, 0.3665], ["N", 0.5, 0.8333, 0.3665], ["N", 0.5, 0.3333, 0.3665], ["N", 0.6667, 0.6667, 0.3665], ["N", 0.8333, 1.0, 0.3665], ["N", 0.6667, 0.1667, 0.3665], ["N", 0.8333, 0.5, 0.3665], ["N", 0.0, 0.8333, 0.3665], ["N", 1.0, 0.3333, 0.3665], ["H", 0.3333, 1.0, 0.3445], ["H", 0.1667, 0.1667, 0.3445], ["H", 0.3333, 0.5, 0.3445], ["H", 0.5, 0.8333, 0.3445], ["H", 0.6667, 0.6667, 0.3445], ["H", 0.6667, 0.1667, 0.3445], ["H", 0.8333, 0.5, 0.3445], ["H", 0.0, 0.8333, 0.3445], ["H", 1.0, 0.3333, 0.3445], ["Ga", 0.0111, 0.5002, 0.9993], ["Ga", 0.164, 0.8314, 0.0004], ["Ga", 0.9995, 0.999, 0.996], ["Ga", 0.166, 0.3288, 0.9981], ["Ga", 0.3296, 0.6619, 0.9984], ["Ga", 0.3311, 0.1596, 0.0037], ["Ga", 0.4953, 0.4986, 0.9998], ["Ga", 0.67, 0.8316, 0.0101], ["Ga", 0.4964, 0.9922, 0.0019], ["Ga", 0.6628, 0.3316, 0.0017], ["Ga", 0.8295, 0.658, 0.9957], ["Ga", 0.8329, 0.1675, 0.9996], ["N", 0.17, 0.6682, 0.0142], ["N", 0.3318, 0.9931, 0.0157], ["N", 0.1634, 0.1629, 0.0135], ["N", 0.3285, 0.4968, 0.0131], ["N", 0.4987, 0.8265, 0.0144], ["N", 0.4969, 0.3335, 0.0145], ["N", 0.6669, 0.6617, 0.0141], ["N", 0.8356, 0.0015, 0.0137], ["N", 0.6636, 0.1627, 0.0138], ["N", 0.837, 0.4965, 0.0124], ["N", 0.9934, 0.8294, 0.012], ["N", 0.002, 0.3293, 0.0136], ["Ga", 0.167, 0.6669, 0.0558], ["Ga", 0.3324, 0.9984, 0.057], ["Ga", 0.1653, 0.1665, 0.0555], ["Ga", 0.332, 0.4993, 0.0553], ["Ga", 0.4972, 0.832, 0.0571], ["Ga", 0.4997, 0.3336, 0.0564], ["Ga", 0.6673, 0.6631, 0.0567], ["Ga", 0.8373, 0.0034, 0.0566], ["Ga", 0.6668, 0.1665, 0.0559], ["Ga", 0.8351, 0.5005, 0.055], ["Ga", 0.9986, 0.833, 0.0545], ["Ga", 0.0012, 0.3336, 0.0555], ["N", 0.0, 0.5, 0.0697], ["N", 0.1667, 0.8333, 0.0697], ["N", 0.0, 0.0, 0.0697], ["N", 0.1667, 0.3333, 0.0697], ["N", 0.3333, 0.6667, 0.0697], ["N", 0.3333, 0.1667, 0.0697], ["N", 0.5, 0.5, 0.0697], ["N", 0.6667, 0.8333, 0.0697], ["N", 0.5, 0.0, 0.0697], ["N", 0.6667, 0.3333, 0.0697], ["N", 0.8333, 0.6667, 0.0697], ["N", 0.8333, 0.1667, 0.0697], ["Ga", 0.0, 0.5, 0.1118], ["Ga", 0.1667, 0.8333, 0.1118], ["Ga", 0.0, 0.0, 0.1118], ["Ga", 0.1667, 0.3333, 0.1118], ["Ga", 0.3333, 0.6667, 0.1118], ["Ga", 0.3333, 0.1667, 0.1118], ["Ga", 0.5, 0.5, 0.1118], ["Ga", 0.6667, 0.8333, 0.1118], ["Ga", 0.5, 0.0, 0.1118], ["Ga", 0.6667, 0.3333, 0.1118], ["Ga", 0.8333, 0.6667, 0.1118], ["Ga", 0.8333, 0.1667, 0.1118], ["N", 0.1667, 0.6667, 0.1256], ["N", 0.3333, 1.0, 0.1256], ["N", 0.1667, 0.1667, 0.1256], ["N", 0.3333, 0.5, 0.1256], ["N", 0.5, 0.8333, 0.1256], ["N", 0.5, 0.3333, 0.1256], ["N", 0.6667, 0.6667, 0.1256], ["N", 0.8333, 1.0, 0.1256], ["N", 0.6667, 0.1667, 0.1256], ["N", 0.8333, 0.5, 0.1256], ["N", 0.0, 0.8333, 0.1256], ["N", 1.0, 0.3333, 0.1256], ["Ga", 0.1667, 0.6667, 0.1677], ["Ga", 0.3333, 1.0, 0.1677], ["Ga", 0.1667, 0.1667, 0.1677], ["Ga", 0.3333, 0.5, 0.1677], ["Ga", 0.5, 0.8333, 0.1677], ["Ga", 0.5, 0.3333, 0.1677], ["Ga", 0.6667, 0.6667, 0.1677], ["Ga", 0.8333, 1.0, 0.1677], ["Ga", 0.6667, 0.1667, 0.1677], ["Ga", 0.8333, 0.5, 0.1677], ["Ga", 0.0, 0.8333, 0.1677], ["Ga", 1.0, 0.3333, 0.1677], ["N", 0.0, 0.5, 0.1815], ["N", 0.1667, 0.8333, 0.1815], ["N", 0.0, 0.0, 0.1815], ["N", 0.1667, 0.3333, 0.1815], ["N", 0.3333, 0.6667, 0.1815], ["N", 0.3333, 0.1667, 0.1815], ["N", 0.5, 0.5, 0.1815], ["N", 0.6667, 0.8333, 0.1815], ["N", 0.5, 0.0, 0.1815], ["N", 0.6667, 0.3333, 0.1815], ["N", 0.8333, 0.6667, 0.1815], ["N", 0.8333, 0.1667, 0.1815], ["Ga", 0.0, 0.5, 0.2236], ["Ga", 0.1667, 0.8333, 0.2236], ["Ga", 0.0, 0.0, 0.2236], ["Ga", 0.1667, 0.3333, 0.2236], ["Ga", 0.3333, 0.6667, 0.2236], ["Ga", 0.3333, 0.1667, 0.2236], ["Ga", 0.5, 0.5, 0.2236], ["Ga", 0.6667, 0.8333, 0.2236], ["Ga", 0.5, 0.0, 0.2236], ["Ga", 0.6667, 0.3333, 0.2236], ["Ga", 0.8333, 0.6667, 0.2236], ["Ga", 0.8333, 0.1667, 0.2236], ["N", 0.1667, 0.6667, 0.2373], ["N", 0.3333, 1.0, 0.2373], ["N", 0.1667, 0.1667, 0.2373], ["N", 0.3333, 0.5, 0.2373], ["N", 0.5, 0.8333, 0.2373], ["N", 0.5, 0.3333, 0.2373], ["N", 0.6667, 0.6667, 0.2373], ["N", 0.8333, 1.0, 0.2373], ["N", 0.6667, 0.1667, 0.2373], ["N", 0.8333, 0.5, 0.2373], ["N", 0.0, 0.8333, 0.2373], ["N", 1.0, 0.3333, 0.2373], ["H", 0.3333, 1.0, 0.2593], ["H", 0.1667, 0.1667, 0.2593], ["H", 0.3333, 0.5, 0.2593], ["H", 0.5, 0.8333, 0.2593], ["H", 0.6667, 0.6667, 0.2593], ["H", 0.6667, 0.1667, 0.2593], ["H", 0.8333, 0.5, 0.2593], ["H", 0.0, 0.8333, 0.2593], ["H", 1.0, 0.3333, 0.2593], ["N", 0.3677, 0.983, 0.907], ["N", 0.9092, 0.5426, 0.8383], ["La", 0.502, 0.9152, 0.8112], ["La", 0.2106, 0.49, 0.9204], ["N", 0.567, 0.3868, 0.8471], ["La", 0.85, 0.3898, 0.9363], ["O", 0.4988, 0.5273, 0.9607], ["Zr", 0.8913, 0.1468, 0.7981], ["O", 0.0957, 0.1901, 0.7807], ["O", 0.8712, 0.2067, 0.7574], ["O", 0.165, 0.8638, 0.7615], ["Zr", 0.4125, 0.6431, 0.7336], ["N", 0.0939, 0.134, 0.9016], ["O", 0.1702, 0.3328, 0.6467], ["O", 0.7832, 0.6254, 0.7149], ["N", 0.6515, 0.175, 0.9097], ["O", 0.0078, 0.0126, 0.6471], ["N", 0.8682, 0.7363, 0.7859], ["N", 0.747, 0.964, 0.907], ["Zr", 0.6796, 0.7235, 0.7946], ["O", 0.2059, 0.591, 0.7261], ["N", 0.797, 0.6289, 0.9556], ["N", 0.9289, 0.773, 0.879], ["O", 0.3139, 0.1744, 0.7529], ["O", 0.6347, 0.3198, 0.9618], ["La", 0.3484, 0.0017, 0.7281], ["O", 0.2866, 0.4251, 0.8738], ["La", 0.5492, 0.4176, 0.7391], ["La", 0.1336, 0.7972, 0.8614], ["Zr", 0.4937, 0.1332, 0.9402], ["O", 0.1267, 0.4822, 0.7824], ["O", 0.7662, 0.228, 0.8146], ["N", 0.0877, 0.2882, 0.7124], ["La", 0.7356, 0.9525, 0.7358], ["O", 0.1618, 0.8344, 0.6424], ["O", 0.6064, 0.6907, 0.7534], ["O", 0.0039, 0.493, 0.6473], ["Zr", 0.5462, 0.2597, 0.8827], ["Zr", 0.4595, 0.5019, 0.8468], ["O", 0.5488, 0.1154, 0.8535], ["O", 0.1592, 0.8222, 0.9608], ["Zr", 0.8679, 0.559, 0.7929], ["Zr", 0.2274, 0.1849, 0.9359], ["O", 0.3483, 0.4445, 0.754], ["La", 0.1947, 0.69, 0.6744], ["La", 0.9774, 0.8092, 0.9304], ["O", 0.3767, 0.7263, 0.6455], ["N", 0.7458, 0.9386, 0.7956], ["La", 0.5903, 0.7672, 0.9384], ["Zr", 0.9667, 0.7682, 0.7356], ["La", 0.819, 0.9117, 0.8617], ["Zr", 0.6125, 0.4866, 0.9313], ["Zr", 0.2677, 0.4206, 0.7923], ["Zr", 0.1326, 0.1615, 0.7353], ["Zr", 0.5984, 0.2675, 0.8143], ["Zr", 0.1482, 0.9775, 0.6669], ["La", 0.9418, 0.2302, 0.6707], ["O", 0.4443, 0.0955, 0.7967], ["Zr", 0.5598, 0.9805, 0.8886], ["N", 0.3352, 0.1634, 0.6468], ["La", 0.2081, 0.0447, 0.7972], ["O", 0.6783, 0.6766, 0.8406], ["O", 0.9035, 0.3795, 0.7032], ["N", 0.0011, 0.0167, 0.9555], ["O", 0.5413, 0.7753, 0.703], ["O", 0.9817, 0.3209, 0.9064], ["O", 0.3239, 0.1219, 0.9648], ["N", 0.4153, 0.9667, 0.6832], ["N", 0.6297, 0.0783, 0.639], ["O", 0.9846, 0.5881, 0.7555], ["O", 0.6001, 0.8982, 0.8531], ["La", 0.8181, 0.4935, 0.675], ["O", 0.5607, 0.2833, 0.6996], ["O", 0.1582, 0.029, 0.8459], ["O", 0.1898, 0.3229, 0.9571], ["O", 0.4767, 0.4725, 0.6438], ["O", 0.665, 0.8296, 0.6433], ["O", 0.3486, 0.6774, 0.9586], ["O", 0.2305, 0.1423, 0.6981], ["O", 0.4786, 0.9652, 0.9622], ["O", 0.4422, 0.7808, 0.9077], ["O", 0.7455, 0.041, 0.6919], ["Zr", 0.514, 0.1671, 0.6629], ["O", 0.6003, 0.6185, 0.9036], ["Zr", 0.7759, 0.5798, 0.8634], ["Zr", 0.0167, 0.3952, 0.7368], ["N", 0.1053, 0.8323, 0.7024], ["O", 0.8372, 0.1785, 0.9603], ["N", 0.9765, 0.1834, 0.8416], ["O", 0.6678, 0.3438, 0.6419], ["N", 0.7324, 0.4439, 0.8976], ["Zr", 0.1565, 0.2094, 0.8598], ["La", 0.6378, 0.6567, 0.6723], ["La", 0.8804, 0.3219, 0.8601], ["O", 0.9625, 0.9628, 0.7358], ["O", 0.244, 0.7868, 0.8134], ["O", 0.1407, 0.6714, 0.9059], ["N", 0.4351, 0.281, 0.9166], ["N", 0.4076, 0.8011, 0.7598], ["Zr", 0.2041, 0.7026, 0.7727], ["O", 0.4341, 0.4826, 0.7007], ["Zr", 0.5586, 0.9115, 0.6665], ["O", 0.0544, 0.4975, 0.9611], ["Zr", 0.9192, 0.1163, 0.9276], ["Zr", 0.2948, 0.8106, 0.9326], ["Zr", 0.3205, 0.3303, 0.67], ["N", 0.439, 0.5912, 0.8103], ["N", 0.6652, 0.4218, 0.784], ["O", 0.8213, 0.6618, 0.6452], ["O", 0.302, 0.3101, 0.8244]]}, "structure_after_r2scan": {"lattice_angstrom": [[9.567, 5.524, 0.0], [-9.567, 5.524, 0.0], [0.0, 0.0, 46.467]], "sites_fractional": [["Ga", 0.0006, 0.5005, 0.6063], ["Ga", 0.1682, 0.8356, 0.6022], ["Ga", 0.0003, 0.0042, 0.606], ["Ga", 0.1661, 0.3343, 0.6046], ["Ga", 0.3431, 0.6783, 0.6054], ["Ga", 0.3349, 0.1691, 0.6054], ["Ga", 0.4947, 0.4963, 0.6042], ["Ga", 0.6671, 0.8322, 0.6032], ["Ga", 0.5144, 0.0105, 0.6025], ["Ga", 0.6697, 0.3417, 0.6013], ["Ga", 0.8349, 0.6692, 0.6053], ["Ga", 0.8042, 0.156, 0.6037], ["N", 0.169, 0.6663, 0.5912], ["N", 0.3393, 0.0031, 0.5907], ["N", 0.1676, 0.1686, 0.5907], ["N", 0.3309, 0.5044, 0.5911], ["N", 0.5053, 0.839, 0.589], ["N", 0.4981, 0.3348, 0.5895], ["N", 0.6645, 0.6635, 0.5906], ["N", 0.833, 0.0031, 0.5912], ["N", 0.6644, 0.1784, 0.5852], ["N", 0.8402, 0.5071, 0.59], ["N", 0.9995, 0.8379, 0.5906], ["N", 0.9905, 0.3259, 0.5931], ["Ga", 0.1671, 0.666, 0.5487], ["Ga", 0.3351, 0.0014, 0.5484], ["Ga", 0.1669, 0.1666, 0.5487], ["Ga", 0.3332, 0.501, 0.5486], ["Ga", 0.5003, 0.8338, 0.5476], ["Ga", 0.4994, 0.3331, 0.5479], ["Ga", 0.6664, 0.6657, 0.5485], ["Ga", 0.8339, 0.0007, 0.5485], ["Ga", 0.6666, 0.168, 0.5454], ["Ga", 0.835, 0.5015, 0.5482], ["Ga", 0.9991, 0.8338, 0.5485], ["Ga", 0.9981, 0.3321, 0.5493], ["N", 0.0, 0.5, 0.5341], ["N", 0.1667, 0.8333, 0.5341], ["N", 0.0, 0.0, 0.5341], ["N", 0.1667, 0.3333, 0.5341], ["N", 0.3333, 0.6667, 0.5341], ["N", 0.3333, 0.1667, 0.5341], ["N", 0.5, 0.5, 0.5341], ["N", 0.6667, 0.8333, 0.5341], ["N", 0.5, 0.0, 0.5341], ["N", 0.6667, 0.3333, 0.5341], ["N", 0.8333, 0.6667, 0.5341], ["N", 0.8333, 0.1667, 0.5341], ["Ga", 0.0, 0.5, 0.492], ["Ga", 0.1667, 0.8333, 0.492], ["Ga", 0.0, 0.0, 0.492], ["Ga", 0.1667, 0.3333, 0.492], ["Ga", 0.3333, 0.6667, 0.492], ["Ga", 0.3333, 0.1667, 0.492], ["Ga", 0.5, 0.5, 0.492], ["Ga", 0.6667, 0.8333, 0.492], ["Ga", 0.5, 0.0, 0.492], ["Ga", 0.6667, 0.3333, 0.492], ["Ga", 0.8333, 0.6667, 0.492], ["Ga", 0.8333, 0.1667, 0.492], ["N", 0.1667, 0.6667, 0.4783], ["N", 0.3333, 1.0, 0.4783], ["N", 0.1667, 0.1667, 0.4783], ["N", 0.3333, 0.5, 0.4783], ["N", 0.5, 0.8333, 0.4783], ["N", 0.5, 0.3333, 0.4783], ["N", 0.6667, 0.6667, 0.4783], ["N", 0.8333, 1.0, 0.4783], ["N", 0.6667, 0.1667, 0.4783], ["N", 0.8333, 0.5, 0.4783], ["N", 0.0, 0.8333, 0.4783], ["N", 1.0, 0.3333, 0.4783], ["Ga", 0.1667, 0.6667, 0.4361], ["Ga", 0.3333, 1.0, 0.4361], ["Ga", 0.1667, 0.1667, 0.4361], ["Ga", 0.3333, 0.5, 0.4361], ["Ga", 0.5, 0.8333, 0.4361], ["Ga", 0.5, 0.3333, 0.4361], ["Ga", 0.6667, 0.6667, 0.4361], ["Ga", 0.8333, 1.0, 0.4361], ["Ga", 0.6667, 0.1667, 0.4361], ["Ga", 0.8333, 0.5, 0.4361], ["Ga", 0.0, 0.8333, 0.4361], ["Ga", 1.0, 0.3333, 0.4361], ["N", 0.0, 0.5, 0.4224], ["N", 0.1667, 0.8333, 0.4224], ["N", 0.0, 0.0, 0.4224], ["N", 0.1667, 0.3333, 0.4224], ["N", 0.3333, 0.6667, 0.4224], ["N", 0.3333, 0.1667, 0.4224], ["N", 0.5, 0.5, 0.4224], ["N", 0.6667, 0.8333, 0.4224], ["N", 0.5, 0.0, 0.4224], ["N", 0.6667, 0.3333, 0.4224], ["N", 0.8333, 0.6667, 0.4224], ["N", 0.8333, 0.1667, 0.4224], ["Ga", 0.0, 0.5, 0.3802], ["Ga", 0.1667, 0.8333, 0.3802], ["Ga", 0.0, 0.0, 0.3802], ["Ga", 0.1667, 0.3333, 0.3802], ["Ga", 0.3333, 0.6667, 0.3802], ["Ga", 0.3333, 0.1667, 0.3802], ["Ga", 0.5, 0.5, 0.3802], ["Ga", 0.6667, 0.8333, 0.3802], ["Ga", 0.5, 0.0, 0.3802], ["Ga", 0.6667, 0.3333, 0.3802], ["Ga", 0.8333, 0.6667, 0.3802], ["Ga", 0.8333, 0.1667, 0.3802], ["N", 0.1667, 0.6667, 0.3665], ["N", 0.3333, 1.0, 0.3665], ["N", 0.1667, 0.1667, 0.3665], ["N", 0.3333, 0.5, 0.3665], ["N", 0.5, 0.8333, 0.3665], ["N", 0.5, 0.3333, 0.3665], ["N", 0.6667, 0.6667, 0.3665], ["N", 0.8333, 1.0, 0.3665], ["N", 0.6667, 0.1667, 0.3665], ["N", 0.8333, 0.5, 0.3665], ["N", 0.0, 0.8333, 0.3665], ["N", 1.0, 0.3333, 0.3665], ["H", 0.3333, 1.0, 0.3445], ["H", 0.1667, 0.1667, 0.3445], ["H", 0.3333, 0.5, 0.3445], ["H", 0.5, 0.8333, 0.3445], ["H", 0.6667, 0.6667, 0.3445], ["H", 0.6667, 0.1667, 0.3445], ["H", 0.8333, 0.5, 0.3445], ["H", 0.0, 0.8333, 0.3445], ["H", 1.0, 0.3333, 0.3445], ["Ga", 0.0109, 0.5002, 0.9989], ["Ga", 0.1646, 0.8313, 0.9999], ["Ga", 0.0012, 0.9989, 0.9953], ["Ga", 0.1667, 0.3295, 0.9977], ["Ga", 0.3299, 0.6615, 0.9983], ["Ga", 0.3318, 0.1596, 0.0031], ["Ga", 0.4953, 0.4982, 0.9995], ["Ga", 0.6702, 0.8322, 0.0105], ["Ga", 0.4972, 0.9936, 0.0014], ["Ga", 0.6637, 0.3322, 0.001], ["Ga", 0.8298, 0.6589, 0.9952], ["Ga", 0.8343, 0.1682, 0.9994], ["N", 0.1704, 0.6681, 0.014], ["N", 0.3323, 0.9932, 0.0155], ["N", 0.1648, 0.1637, 0.0133], ["N", 0.3292, 0.4968, 0.0132], ["N", 0.4988, 0.8275, 0.0143], ["N", 0.4978, 0.3335, 0.0142], ["N", 0.6666, 0.6619, 0.0139], ["N", 0.8367, 0.0018, 0.0135], ["N", 0.6646, 0.1637, 0.0136], ["N", 0.8372, 0.4972, 0.0122], ["N", 0.9947, 0.8295, 0.0119], ["N", 0.003, 0.3301, 0.0136], ["Ga", 0.1669, 0.667, 0.0556], ["Ga", 0.3323, 0.9984, 0.0566], ["Ga", 0.1655, 0.1667, 0.0552], ["Ga", 0.3318, 0.4991, 0.0552], ["Ga", 0.4968, 0.8322, 0.0569], ["Ga", 0.4997, 0.3335, 0.0561], ["Ga", 0.6673, 0.6627, 0.0565], ["Ga", 0.8378, 0.0039, 0.0563], ["Ga", 0.6668, 0.1667, 0.0557], ["Ga", 0.8351, 0.5005, 0.0547], ["Ga", 0.9988, 0.8329, 0.0542], ["Ga", 0.0015, 0.3338, 0.0553], ["N", 0.0, 0.5, 0.0697], ["N", 0.1667, 0.8333, 0.0697], ["N", 0.0, 0.0, 0.0697], ["N", 0.1667, 0.3333, 0.0697], ["N", 0.3333, 0.6667, 0.0697], ["N", 0.3333, 0.1667, 0.0697], ["N", 0.5, 0.5, 0.0697], ["N", 0.6667, 0.8333, 0.0697], ["N", 0.5, 0.0, 0.0697], ["N", 0.6667, 0.3333, 0.0697], ["N", 0.8333, 0.6667, 0.0697], ["N", 0.8333, 0.1667, 0.0697], ["Ga", 0.0, 0.5, 0.1118], ["Ga", 0.1667, 0.8333, 0.1118], ["Ga", 0.0, 0.0, 0.1118], ["Ga", 0.1667, 0.3333, 0.1118], ["Ga", 0.3333, 0.6667, 0.1118], ["Ga", 0.3333, 0.1667, 0.1118], ["Ga", 0.5, 0.5, 0.1118], ["Ga", 0.6667, 0.8333, 0.1118], ["Ga", 0.5, 0.0, 0.1118], ["Ga", 0.6667, 0.3333, 0.1118], ["Ga", 0.8333, 0.6667, 0.1118], ["Ga", 0.8333, 0.1667, 0.1118], ["N", 0.1667, 0.6667, 0.1256], ["N", 0.3333, 1.0, 0.1256], ["N", 0.1667, 0.1667, 0.1256], ["N", 0.3333, 0.5, 0.1256], ["N", 0.5, 0.8333, 0.1256], ["N", 0.5, 0.3333, 0.1256], ["N", 0.6667, 0.6667, 0.1256], ["N", 0.8333, 1.0, 0.1256], ["N", 0.6667, 0.1667, 0.1256], ["N", 0.8333, 0.5, 0.1256], ["N", 0.0, 0.8333, 0.1256], ["N", 1.0, 0.3333, 0.1256], ["Ga", 0.1667, 0.6667, 0.1677], ["Ga", 0.3333, 1.0, 0.1677], ["Ga", 0.1667, 0.1667, 0.1677], ["Ga", 0.3333, 0.5, 0.1677], ["Ga", 0.5, 0.8333, 0.1677], ["Ga", 0.5, 0.3333, 0.1677], ["Ga", 0.6667, 0.6667, 0.1677], ["Ga", 0.8333, 1.0, 0.1677], ["Ga", 0.6667, 0.1667, 0.1677], ["Ga", 0.8333, 0.5, 0.1677], ["Ga", 0.0, 0.8333, 0.1677], ["Ga", 1.0, 0.3333, 0.1677], ["N", 0.0, 0.5, 0.1815], ["N", 0.1667, 0.8333, 0.1815], ["N", 0.0, 0.0, 0.1815], ["N", 0.1667, 0.3333, 0.1815], ["N", 0.3333, 0.6667, 0.1815], ["N", 0.3333, 0.1667, 0.1815], ["N", 0.5, 0.5, 0.1815], ["N", 0.6667, 0.8333, 0.1815], ["N", 0.5, 0.0, 0.1815], ["N", 0.6667, 0.3333, 0.1815], ["N", 0.8333, 0.6667, 0.1815], ["N", 0.8333, 0.1667, 0.1815], ["Ga", 0.0, 0.5, 0.2236], ["Ga", 0.1667, 0.8333, 0.2236], ["Ga", 0.0, 0.0, 0.2236], ["Ga", 0.1667, 0.3333, 0.2236], ["Ga", 0.3333, 0.6667, 0.2236], ["Ga", 0.3333, 0.1667, 0.2236], ["Ga", 0.5, 0.5, 0.2236], ["Ga", 0.6667, 0.8333, 0.2236], ["Ga", 0.5, 0.0, 0.2236], ["Ga", 0.6667, 0.3333, 0.2236], ["Ga", 0.8333, 0.6667, 0.2236], ["Ga", 0.8333, 0.1667, 0.2236], ["N", 0.1667, 0.6667, 0.2373], ["N", 0.3333, 1.0, 0.2373], ["N", 0.1667, 0.1667, 0.2373], ["N", 0.3333, 0.5, 0.2373], ["N", 0.5, 0.8333, 0.2373], ["N", 0.5, 0.3333, 0.2373], ["N", 0.6667, 0.6667, 0.2373], ["N", 0.8333, 1.0, 0.2373], ["N", 0.6667, 0.1667, 0.2373], ["N", 0.8333, 0.5, 0.2373], ["N", 0.0, 0.8333, 0.2373], ["N", 1.0, 0.3333, 0.2373], ["H", 0.3333, 1.0, 0.2593], ["H", 0.1667, 0.1667, 0.2593], ["H", 0.3333, 0.5, 0.2593], ["H", 0.5, 0.8333, 0.2593], ["H", 0.6667, 0.6667, 0.2593], ["H", 0.6667, 0.1667, 0.2593], ["H", 0.8333, 0.5, 0.2593], ["H", 0.0, 0.8333, 0.2593], ["H", 1.0, 0.3333, 0.2593], ["N", 0.3714, 0.9803, 0.9051], ["N", 0.8617, 0.477, 0.8323], ["La", 0.5353, 0.9382, 0.8096], ["La", 0.2145, 0.491, 0.9192], ["N", 0.5661, 0.3862, 0.8459], ["La", 0.8525, 0.3898, 0.9348], ["O", 0.4974, 0.5229, 0.9605], ["Zr", 0.9078, 0.1378, 0.7958], ["O", 0.1221, 0.1934, 0.7817], ["O", 0.9263, 0.2011, 0.7523], ["O", 0.1759, 0.8733, 0.7622], ["Zr", 0.4222, 0.6479, 0.7335], ["N", 0.098, 0.1313, 0.9017], ["O", 0.1725, 0.3318, 0.645], ["O", 0.7981, 0.6363, 0.7127], ["N", 0.6566, 0.1767, 0.9103], ["O", 0.0136, 0.0147, 0.6465], ["N", 0.8735, 0.7256, 0.7843], ["N", 0.755, 0.9656, 0.9065], ["Zr", 0.6887, 0.7183, 0.7938], ["O", 0.2245, 0.5919, 0.7199], ["N", 0.7967, 0.6341, 0.955], ["N", 0.9455, 0.7677, 0.8758], ["O", 0.3292, 0.1823, 0.7515], ["O", 0.6382, 0.3222, 0.9612], ["La", 0.3539, 0.0021, 0.7274], ["O", 0.289, 0.429, 0.8742], ["La", 0.5453, 0.4121, 0.7387], ["La", 0.178, 0.8357, 0.8644], ["Zr", 0.4977, 0.1361, 0.939], ["O", 0.1388, 0.4947, 0.7816], ["O", 0.7659, 0.1949, 0.8082], ["N", 0.1219, 0.3008, 0.707], ["La", 0.7537, 0.9458, 0.7341], ["O", 0.1656, 0.8398, 0.6416], ["O", 0.6113, 0.6825, 0.7528], ["O", 0.0073, 0.4952, 0.6465], ["Zr", 0.5541, 0.2662, 0.8817], ["Zr", 0.4675, 0.5072, 0.8472], ["O", 0.5988, 0.143, 0.8536], ["O", 0.1613, 0.8227, 0.9604], ["Zr", 0.8779, 0.5496, 0.7884], ["Zr", 0.2307, 0.186, 0.9361], ["O", 0.3423, 0.4441, 0.7533], ["La", 0.2018, 0.6918, 0.6733], ["La", 0.9796, 0.8035, 0.9292], ["O", 0.3828, 0.7311, 0.6444], ["N", 0.7571, 0.9324, 0.7921], ["La", 0.5965, 0.7664, 0.9391], ["Zr", 0.9802, 0.7705, 0.7344], ["La", 0.8302, 0.9061, 0.8616], ["Zr", 0.6124, 0.4863, 0.9308], ["Zr", 0.2744, 0.4267, 0.7929], ["Zr", 0.1409, 0.1707, 0.7356], ["Zr", 0.627, 0.284, 0.814], ["Zr", 0.1539, 0.9805, 0.6668], ["La", 0.9515, 0.2342, 0.6697], ["O", 0.4667, 0.1088, 0.7976], ["Zr", 0.5742, 0.9816, 0.8892], ["N", 0.3382, 0.1656, 0.6468], ["La", 0.2372, 0.0616, 0.7977], ["O", 0.6895, 0.6755, 0.8403], ["O", 0.9224, 0.3837, 0.703], ["N", 0.0054, 0.0142, 0.9548], ["O", 0.552, 0.7789, 0.7026], ["O", 0.9841, 0.3181, 0.9055], ["O", 0.3271, 0.122, 0.9645], ["N", 0.4276, 0.9741, 0.6816], ["N", 0.6421, 0.0799, 0.6371], ["O", 0.007, 0.5965, 0.752], ["O", 0.6129, 0.9047, 0.8529], ["La", 0.8234, 0.4913, 0.6759], ["O", 0.5744, 0.2925, 0.6979], ["O", 0.1945, 0.0477, 0.8479], ["O", 0.1905, 0.3232, 0.9569], ["O", 0.4716, 0.4722, 0.6439], ["O", 0.6673, 0.8279, 0.6427], ["O", 0.3509, 0.6768, 0.9587], ["O", 0.2397, 0.141, 0.6985], ["O", 0.482, 0.9684, 0.9618], ["O", 0.4533, 0.7859, 0.9084], ["O", 0.7564, 0.0429, 0.6909], ["Zr", 0.5198, 0.1723, 0.6625], ["O", 0.5959, 0.6191, 0.9043], ["Zr", 0.7886, 0.5734, 0.8601], ["Zr", 0.0492, 0.4087, 0.7341], ["N", 0.1197, 0.834, 0.7016], ["O", 0.8406, 0.1774, 0.9602], ["N", 0.9821, 0.1653, 0.84], ["O", 0.6759, 0.3438, 0.641], ["N", 0.7325, 0.4483, 0.8965], ["Zr", 0.167, 0.2123, 0.8605], ["La", 0.6405, 0.653, 0.6718], ["La", 0.865, 0.2845, 0.8588], ["O", 0.9779, 0.9653, 0.7335], ["O", 0.2615, 0.8073, 0.8155], ["O", 0.1542, 0.6754, 0.9066], ["N", 0.4371, 0.2799, 0.916], ["N", 0.411, 0.8053, 0.7594], ["Zr", 0.2178, 0.7189, 0.776], ["O", 0.4421, 0.4863, 0.7007], ["Zr", 0.5713, 0.9176, 0.6667], ["O", 0.0515, 0.4982, 0.9609], ["Zr", 0.9241, 0.1169, 0.9277], ["Zr", 0.3032, 0.8128, 0.9335], ["Zr", 0.3141, 0.331, 0.672], ["N", 0.4518, 0.5931, 0.8095], ["N", 0.6799, 0.4118, 0.7793], ["O", 0.8226, 0.6558, 0.6446], ["O", 0.308, 0.3194, 0.8254]]}, "definitions": "The barrier for holes is the channel's valence edge less the insulator's, and that for electrons is the insulator's conduction edge less the channel's. By our own rule, the glass's valence edge passes over one filled level for every 20 anions, which in oxides usually puts it 0.2 to 0.7 eV under the highest, and with nitrogen can put it further. Its conduction edge passes over up to as many empty levels that are spread over fewer than ten atoms.", "run_times": ["r²SCAN and HSE06 on the channel's crystal (4 atoms): 11 s on 16 vCPUs (Intel Xeon).", "melt, quench and vibrations of the glass with PET-MAD, 6 runs (98 atoms): 1,452 to 1,570 s each on 4 vCPUs (AMD EPYC).", "r²SCAN relaxation of the glass in the DFT code, 6 runs (98 atoms): 128 to 1,403 s each on 16 vCPUs (AMD EPYC, Intel Xeon).", "levels of the glass in the DFT code, once with HSE06 and twice with dielectric-dependent PBE0, 6 runs (98 atoms): 231 to 624 s each on 16 vCPUs (AMD EPYC, Intel Xeon).", "melt and quench of the insulator on the channel with PET-MAD, 10 runs (278 atoms): 641 to 1,676 s each on 16 vCPUs (AMD EPYC, Intel Xeon).", "r²SCAN relaxation of the stack in the DFT code, 10 runs (368 atoms): 458 to 799 s each on 16 vCPUs (AMD EPYC, Intel Xeon)."]}